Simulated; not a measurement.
{"property": "adsorption energy", "adsorbate": "AlCl3", "adsorbate_name": "aluminium trichloride", "adsorbate_formula": "AlCl3", "surface": "bare Rh(111)", "series": ["Adsorption of the methylaluminium chlorides on bare Rh(111), changing the number of Cl", "Adsorption of compounds of Al on bare Rh(111), changing the ligands", "Adsorption of the compounds MCl3 on bare Rh(111), changing the central atom M", "Adsorption of AlCl3 on the close-packed faces of bare metals, changing the metal"], "definition": "The energy of the slab with one adsorbate, less those of the relaxed clean slab and the free adsorbate, so that a negative one means binding. It has no zero-point, thermal or spin–orbit term.", "method": "Plane-wave PAW DFT, with a dipole correction and Gaussian smearing of 0.2 eV, extrapolated to none. r²SCAN+rVV10 relaxed the slabs at a cutoff of 570 eV with a shifted 2×2 mesh, and their energies are single points with a Γ-centred 3×3 mesh. rev-vdW-DF2 and vdW-DF2 each relaxed the lowest structure and its references again, with no search of its own (so a looser form may be lower in it) and with the slab scaled to its own lattice, at 510 eV (570 for vdW-DF2). The free adsorbate is in a box, at Γ with 0.01 eV of smearing. The DFT code's cutoffs are the middle of a smooth edge, and its single points have its search for lower electronic states. The slab's runs have no spin, though r²SCAN+rVV10 would lower the clean one's free energy at this smearing by 0.10 eV by making it magnetic, which is probably an artefact.", "slab": "The slab was cut from the bulk crystal, with 4 atomic layers. The lowest 2 are held at the bulk's places. Its cell has 64 Rh, and one adsorbate on one side, which is 1.01 per nm².", "search": "The learned potential PET-MAD with D3 and another learned potential proposed poses from 208 starts and 48 further moves. DFT took a few steps in 11 trials, and went on to relax 5. The search was for the whole molecule, and didn't look for its reactions, whose products may lie much lower. Starts were put in contact, so a barrier may lie between the gas and a structure here.", "known_errors": "Against 16 measured energies of NH₃ and small organic molecules on Cu, Ag, Au and Pt, r²SCAN+rVV10 failed our check. It missed them by 0.22 eV on average (31% of their mean), always binding too strongly, and changes between like cases by 0.22 eV (42%). The other methods' errors in the energies were 11% in rev-vdW-DF2, 34% in vdW-DF2 and 55% in RPBE (4 cases). None of those adsorbates had Al or Cl. Against the RPA on its own structures, on Cu, Ru, Mo and TiN, r²SCAN+rVV10 bound molecules more strongly by 0.42 eV on average (44%, in 38 cases), and atoms and radicals by 0.45 eV (12%, in 17). rev-vdW-DF2 did so by 21% and 13%. In 70 random cases, two searches that were at least as thorough as this one differed by over 0.05 eV in five (by up to 1.2 eV, or about 50%), and in a sixth only one of them found a minimum with the molecule whole. So a lower structure is missed in a few per cent or more. In 25 cases, 1.3 to 2 times the area moved the energy by 0.02 eV on average (1%), and 0.19 at most. On ten metallic faces two more held layers moved CO's and O's energies by 0.06 eV on average (2%), and by 0.13 at most.", "notes": ["The energies count from a single molecule, but its vapour can be largely dimers or larger clusters, from which it would bind less strongly."], "adsorption_energy_eV": {"r²SCAN+rVV10": -2.51, "rev-vdW-DF2": -2.15, "vdW-DF2": -1.39}, "agreement": "The 3 functionals agree on the sign. They span 1.12 eV, or 45% of r²SCAN+rVV10's value.", "the_same_from_half_of_Al2Cl6_eV": {"r²SCAN+rVV10": -1.79, "rev-vdW-DF2": -1.52, "vdW-DF2": -0.9}, "lower_product_from_another_start": {"about": "So in r²SCAN+rVV10 the whole adsorbate is at best metastable. The barrier to this wasn't calculated and may be high, and other products may lie lower.", "binding": "It is split into AlCl2 (bonded to the surface's Rh) and Cl (bonded to the surface's Rh). Within the adsorbate 1 Al–Cl bond opened.", "energy_from_the_same_zero_eV": {"r²SCAN+rVV10": -2.63, "rev-vdW-DF2": -2.28, "vdW-DF2": -1.31}}, "log10_of_the_desorption_rate_per_s": {"about": "Only an estimate, which takes the binding energy for the barrier. Its prefactor of 1e16 per second is assumed, and could be off by two or three powers of ten. Each 0.1 eV of error in the energy is about another, and r²SCAN+rVV10 mostly binds too strongly, so the true rate is probably higher, and may lie outside the range. A reaction may come first.", "150 °C": {"r²SCAN+rVV10": -14, "range_over_the_functionals": [-14, -1]}, "300 °C": {"r²SCAN+rVV10": -6, "range_over_the_functionals": [-6, 4]}}, "in_r²SCAN+rVV10": {"geometry": {"about": "A bond here is a distance within 0.4 Å of the sum of two covalent radii, or 0.3 Å with H.", "binding": "Its Al is bonded to 3 Rh of the surface; 2 of its Cl are each bonded to 1 Rh of the surface.", "bonds_to_the_surface": {"adsorbate Al (which had bonds to 3 Cl) to surface Rh": {"ang": [2.44, 2.78, 2.78], "bond_index_ICOBI": [0.46, 0.17, 0.17]}, "adsorbate Cl (which had bonds to 1 Al) to surface Rh": {"ang": [2.43, 2.43], "bond_index_ICOBI": [0.28, 0.28]}}, "height_of_its_lowest_Al_over_the_outermost_Rh_ang": 2.16, "its_most_changed_bonds_free_and_adsorbed_ang": {"Al–Cl": [[2.066, 2.239], [2.066, 2.238], [2.066, 2.11]]}, "angles_free_and_adsorbed_deg": {"at its bonded Al": [[120.0, 120.0, 120.0], [101.1, 109.5, 109.6]]}, "largest_move_in_the_slab_but_for_H_ang": {"Rh": 0.11}, "shortest_distance_to_its_periodic_images_ang": 7.26}, "parts_of_the_energy_eV": {"straining_the_slab": 0.13, "straining_the_adsorbate": 1.41, "joining_the_two_in_those_shapes": -4.05}, "rVV10's_term_within_the_whole_eV": -0.54, "bader_charges_e": {"net_on_the_adsorbate's_atoms": 0.2, "at_its_closest_bonds_before_and_after": {"adsorbate Cl (which had bonds to 1 Al)": [-0.81, -0.67], "adsorbate Al (which had bonds to 3 Cl)": [2.44, 2.36], "surface Rh": [-0.06, -0.56]}}, "dipole_of_the_free_adsorbate_debye": 0.0, "work_function_clean_and_covered_eV": [5.23, 5.69], "d_band_centre_of_the_clean_site_from_the_fermi_level_eV": {"Rh": -1.91}, "vibrations": {"about": "Harmonic and unscaled. The slab is fixed but for atoms bonded to the adsorbate (unless 6.5 or more times as heavy as their partner), so some modes are partly the slab's. The zero-point change is with all of it fixed. The adsorbed list has only modes with over 12% of their kinetic energy on the adsorbate. Modes against the surface are rough, and those under 100 cm⁻¹ aren't listed.", "free_per_cm": [626, 624, 385, 200, 146, 145], "adsorbed_per_cm": [519, 380, 358, 255, 225, 209, 152, 129, 120, 115, 110], "change_of_zero_point_energy_on_adsorption_eV": 0.01}, "other_relaxed_structures": [{"binding": "Its Al is bonded to 3 Rh of the surface; 3 of its Cl are each bonded to 1 Rh of the surface.", "closest_bonds": ["adsorbate Al (which had bonds to 3 Cl) to surface Rh, 2.51 Å", "adsorbate Al (which had bonds to 3 Cl) to surface Rh, 2.52 Å"], "energy_from_the_same_zero_eV": -2.47}, {"binding": "Its Al is bonded to 3 Rh of the surface; 3 of its Cl are each bonded to 1 Rh of the surface.", "closest_bonds": ["adsorbate Al (which had bonds to 3 Cl) to surface Rh, 2.52 Å", "adsorbate Al (which had bonds to 3 Cl) to surface Rh, 2.53 Å"], "energy_from_the_same_zero_eV": -2.44}], "structure": {"about": "In Å, from the slab's nearest atom, with z along the outward normal.", "cell_ang": [[10.714, 0.0, 0.0], [-5.357, 9.279, 0.0], [0.0, 0.0, 27.0]], "adsorbate": ["Al -0.38 -1.81 2.07", "Cl -0.07 0.38 2.40", "Cl -1.67 -2.57 3.56", "Cl 1.69 -2.60 2.41"], "nearest_atoms_of_the_slab": ["Rh 0.00 0.00 0.00", "Rh 1.39 -2.39 0.00", "Rh -1.36 -2.38 -0.09", "Rh -1.35 2.29 -0.11", "Rh 2.69 -4.71 -0.11", "Rh 4.05 -2.36 -0.11", "Rh 1.36 2.29 -0.11", "Rh -0.01 -4.70 -0.11", "Rh -2.70 -0.04 -0.10", "Rh 2.71 -0.03 -0.11"]}}, "as_the_other_functionals_relaxed_it": {"rev-vdW-DF2": {"lattice_longer_by_percent": 0.6, "bond_from_its_Al_to_Rh_ang": 2.44}, "vdW-DF2": {"lattice_longer_by_percent": 4.3, "binding": "Its Al is bonded to 1 Rh of the surface; 2 of its Cl are each bonded to 1 Rh of the surface.", "bond_from_its_Al_to_Rh_ang": 2.48}}, "orbital_levels_from_the_vacuum_eV": {"about": "An empty level within 1.2 eV of the vacuum is left out.", "r²SCAN+rVV10": {"free_adsorbate": {"highest_filled": -8.32, "lowest_empty": -1.8}}}, "runs_below": "They are those on the slab with its adsorbate, and any that ran out of memory. The references' had like inputs, and are left out with their warnings. The first steps were stopped after six on purpose, which the DFT code can call a failure.", "run_times": ["relaxations with a learned potential, and not DFT (68 atoms): 10 s on one shared H100.", "search for poses with the learned potential PET-MAD-S 1.6.0 and D3 (68 atoms): 830 s on 16 vCPUs (AMD EPYC).", "r²SCAN+rVV10 first steps from several poses in the DFT code, 4 runs (68 atoms): 308 to 949 s each on 8 vCPUs (AMD EPYC, Intel Xeon).", "r²SCAN+rVV10 relaxation, 2 runs (68 atoms): 130 to 195 s each on 8 vCPUs (AMD EPYC).", "r²SCAN+rVV10 forces at displaced structures, for vibrations, in the DFT code (68 atoms): 3,314 s on 8 vCPUs (AMD EPYC).", "r²SCAN+rVV10 single point, 5 runs (68 atoms): 359 to 977 s each on 8 vCPUs (AMD EPYC, Intel Xeon).", "rev-vdW-DF2 relaxation, 2 runs (68 atoms): 123 to 160 s each on 8 vCPUs (AMD EPYC).", "rev-vdW-DF2 single point, 2 runs (68 atoms): 77 to 127 s each on 8 vCPUs (AMD EPYC).", "vdW-DF2 relaxation, 2 runs (68 atoms): 190 to 255 s each on 8 vCPUs (AMD EPYC).", "vdW-DF2 single point, 2 runs (68 atoms): 110 to 143 s each on 8 vCPUs (AMD EPYC)."]}